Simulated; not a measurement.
{"formula": "K2NdTbSe4", "space_group": "P2/m", "property": "refractive index and optical absorption", "method": {"name": "r²SCAN+rVV10 by independent particles, moved to HSE06's gap, without excitons, local fields, phonons or spin–orbit coupling", "program": "our DFT code", "known_error": "We have no test with 4f electrons held in the core, and in our tests on 54 other crystals with direct gaps over 1.2 eV, it missed the refractive index measured below the gap by 3% on average."}, "notes": ["The 4f electrons of Nd and Tb are held in the core, so every transition from or to them is missing, and the real crystal can absorb light below these onsets.", "The onsets share the error of HSE06's gap. In our tests on six semiconductors with 4f electrons in the core, HSE06's gap was narrower than the measured one, mostly an edge of absorption, by 0.35 eV on average and by up to 0.6.", "The remaining notes are on the crystal's structure and ground state.", "Nd and Tb are calculated as trivalent, with their 4f electrons held in the core, so those moments and levels are left out. Their PAW files are pslibrary's, regenerated with an added f projector that was set by agreement with VASP.", "The gap in r²SCAN+rVV10 is usually too narrow, but the 4f levels that are left out, above all Pr's and Tb's, can really lie inside a wide gap, and make the real one narrower still."], "structure": {"cell": {"a": 7.362, "b": 4.248, "c": 7.953, "beta": 107.97}, "sites": [["K", "1a", 0, 0, 0], ["K", "1e", 0.5, 0.5, 0], ["Nd", "1f", 0, 0.5, 0.5], ["Tb", "1g", 0.5, 0, 0.5], ["Se", "2m", 0.2444, 0, 0.713], ["Se", "2n", 0.2697, 0.5, 0.2902]], "relaxed_in": "r²SCAN+rVV10", "starting_structure": "a calculated one from the Alexandria database"}, "values": {"refractive_index_at_long_wavelengths": 2.3, "electronic_permittivity": 5.27, "refractive_index_at_589_nm": 2.45, "refractive_index_at_589_nm_by_polarisation": {"perpendicular to the ab plane": 2.32, "along b": 2.51, "along a": 2.52}, "birefringence_at_long_wavelengths": 0.137, "birefringence_at_589_nm": 0.192, "abbe_number": null, "onset_of_direct_absorption_at_1_per_μm_eV": 3.26, "onset_above_band_gap_eV": 0.63, "onset_of_direct_absorption_at_10_per_μm_eV": 3.41, "direct_absorption_at_589_nm_per_μm": 0, "efficiency_of_an_ideal_solar_cell_0.5_μm_thick_by_direct_absorption_percent": 2.5}, "ground_state": {"method": "r²SCAN+rVV10", "program": "our DFT code", "energy_above_hull_meV_per_atom": 3, "magnetic_order_without_4f_moments": "none"}, "notes_on_the_results": {"notes": ["Every transition is moved up by 0.47 eV, which makes the least direct gap 2.64 eV, as in HSE06. That is also its band gap, to within 0.02 eV.", "The transition across r²SCAN+rVV10's least direct gap, at Γ, is weak: its Kane energy 2|p|²/m is 0.03 eV, as a mean over polarisations. That is summed over the 2 transitions within about 0.03 eV of the lowest. The first transition at that point whose mean Kane energy is 1 eV or more lies 0.69 eV higher.", "Direct absorption that is under 1 per μm, but can still matter in a thick piece, begins at the least direct gap of 2.64 eV.", "Some polarisation reaches 1 per μm at 3.23 eV, and at 3.35 eV all of them do, a spread of 0.13 eV. The first polarisation lies along b and the last perpendicular to the ab plane, 90° apart.", "Up to 10 eV, the mean ε₂, smoothed by 0.1 eV, has peaks of 8.6 at 3.9 eV, 8.4 at 6.7 eV and 8.2 at 7.4 eV.", "The mean index rises by 0.1470 from 656 to 486 nm, for an Abbe number of 9.9, which doesn't count, since the crystal absorbs at or near those wavelengths.", "Sunlight (AM1.5G) offers 4.8 mA/cm² above the band gap of 2.63 eV, of which a film 500 nm thick on a mirror, with no reflection at its front, absorbs 1.2. With only the radiative loss of a perfect absorber with that gap, a film's efficiency would be 2.5%."]}, "run_times": {"this_property": ["Our DFT code, HSE06 single point with band energies (8 atoms, 48 k-points, bands at 5 k-points): 2.2 min on 16 vCPUs (Intel Xeon).", "Our DFT code, r²SCAN+rVV10 single point with independent-particle optics (8 atoms, 72 k-points, 36-point k-mesh for the optics, 105 bands, k·p interpolation between the k-points): 92 s on 4 vCPUs (Intel Xeon).", "Our DFT code, r²SCAN+rVV10 single point with independent-particle optics (8 atoms, 72 k-points, 1 k-point for the optics, 26 empty bands): 41 s on 4 vCPUs (Intel Xeon).", "Together these used 44 vCPU-minutes."]}}